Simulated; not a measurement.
{"material": "amorphous Al₅₅Hf₄₀Sr₅ oxide", "nominal_atomic_percent": {"Al": 20.56, "Hf": 14.95, "O": 62.62, "Sr": 1.87}, "how_its_cells_were_made": "The learned potential PET-MAD-S 1.6 cooled 6 melts of about 100 atoms (starting temperature 3900 to 4500 K) at 86 to 98 K/ps, with its pressure corrected to DFT's, to 45% of their starting temperature, and then to 300 K in a few ps. VASP, in r²SCAN+rVV10 without spin, then relaxed each glass's atoms and volume at 0 K. Springs kept the hot anions from pairing. So fast a quench leaves more disorder than a real glass has, and the composition may really crystallise or unmix.", "cells": 6, "density": {"method": "The volume that VASP's r²SCAN+rVV10 gave after the learned potential's quench.", "known_error": "It was 4% from the measured density (root mean square) in 45 oxide glasses and dense films.", "g_per_cm3": 6.17}, "thermal_conductivity": {"method": "Calculated by the harmonic theory of Allen and Feldman, in r²SCAN+rVV10 without spin, by our plane-wave PAW DFT code. That relaxed each cell's atoms again at its volume, to 0.003 eV/Å, and found its force constants by perturbation theory, at 500 eV and Γ. They were interpolated to 4×4×4 wavevectors, with the long-ranged forces of the Born charges. A mode's diffusivity sums its couplings to the others by the heat flux, and we gave that sum's delta function a Gaussian's standard deviation of 1.3 to 1.4 meV, which is four spacings of the lower half of the modes. The modes have Bose–Einstein statistics, and the structure is frozen at every temperature. Anharmonicity, the long free paths of sound waves, any electrons' heat and a film's interfaces are left out.", "known_error": "It usually reads low, and it failed its check on films. For about 55 bulk oxide glasses at room temperature, it gave a median 0.8 of the measured value, and 0.65 to 1.1 for eight in ten. About a quarter of those were measured as diffusivities, which we multiplied by our own heat capacities. For 19 oxide and nitride films the median was 0.8 too, but that range was 0.5 to 1.6, and it predicted the changes between one laboratory's films no better than assuming none. In–Zn and In–Ga–Zn oxides read 0.45 to 0.75, and no oxide of Hf or Zr could be checked. Other temperatures are nearly unchecked, and the cold values can be much lower still, as Si₃N₄'s was at 100 K.", "numerical_tests": "In tests on three to fourteen oxide cells each, other k-points, a higher cutoff or HSE06 moved the value at 300 K by under 2%. Twice the atoms moved Al₂O₃'s by 2%, and SiO₂'s by −1 ± 8%. VASP's force constants, with our own sum, agreed within 3% in two cells.", "at_300_k_w_per_m_k": 0.885, "its_standard_error_over_the_cells": 0.009, "by_cell_at_300_k_w_per_m_k": {"1": 0.866, "2": 0.893, "3": 0.857, "4": 0.892, "5": 0.881, "6": 0.919}, "thermal_diffusivity_at_300_k_mm2_per_s": 0.36, "by_temperature_w_per_m_k": {"100 K": 0.373, "150 K": 0.554, "200 K": 0.696, "250 K": 0.805, "300 K": 0.885, "400 K": 0.989, "500 K": 1.05, "600 K": 1.09}}, "minimum_thermal_conductivity": {"method": "Cahill and Pohl's formula, for comparison, with the speeds of sound from Voigt's averages of VASP's r²SCAN+rVV10 elastic constants. For those a learned potential proposed how the ions follow a strain.", "known_error": "For about 75 oxides and nitrides, the value at 300 K was a median 1.0 times the measured one, and 0.7 to 1.6 for eight in ten. Such cells' Young's moduli average about a fifth under the measured ones, so the speeds are probably a tenth low.", "longitudinal_and_transverse_speeds_km_per_s": [5.65, 2.99], "at_300_k_w_per_m_k": 1.1, "at_high_temperature_w_per_m_k": 1.2}, "thermodynamics": {"method": "Our harmonic sums over the same r²SCAN+rVV10 modes of our DFT code, at constant volume.", "known_error": "They weren't checked against measurements. They leave out anharmonicity, expansion, the glass transition and the configurational entropy.", "heat_capacity_j_per_g_k": {"100 K": 0.145, "150 K": 0.229, "200 K": 0.3, "250 K": 0.356, "300 K": 0.399, "400 K": 0.456, "500 K": 0.49, "600 K": 0.512}, "vibrational_entropy_at_300_k_j_per_k_and_mole_of_atoms": 17.0, "zero_point_energy_mev_per_atom": 78.9}, "vibrations": {"method": "Our sums over the same harmonic r²SCAN+rVV10 modes and Allen–Feldman diffusivities of our DFT code, with the cells pooled. A participation ratio is 1 where all atoms share a mode's energy equally.", "known_error": "They weren't checked against measurements. In four cells of various glasses, VASP's wavenumbers agreed within about 5 cm⁻¹ (root mean square). So small a cell describes the lowest band poorly, and overstates a localised mode's participation ratio.", "columns": ["per cent of the modes", "their mean diffusivity in mm²/s", "per cent of the conductivity at 300 K", "their mean participation ratio at Γ", "per cent of the infrared intensity at Γ, by the Born charges of every cell"], "by_wavenumber_per_cm": {"0 to 100": [6.9, 0.569, 15.4, 0.16, 0.7], "100 to 200": [14.8, 0.366, 20.5, 0.26, 4.0], "200 to 300": [14.2, 0.371, 18.6, 0.42, 9.1], "300 to 400": [14.0, 0.365, 16.2, 0.43, 14.2], "400 to 500": [12.7, 0.331, 11.5, 0.38, 17.0], "500 to 600": [11.6, 0.298, 7.9, 0.34, 17.5], "600 to 700": [9.6, 0.275, 5.0, 0.3, 17.6], "700 to 800": [8.5, 0.256, 3.2, 0.26, 11.0], "800 to 900": [5.9, 0.217, 1.5, 0.17, 6.5], "900 to 1000": [1.7, 0.135, 0.2, 0.07, 2.2], "1000 to 1100": [0.1, 0.027, 0.0, 0.02, 0.2]}}, "dielectric_response": {"method": "Perturbation theory in r²SCAN+rVV10 by our DFT code, on a shifted 2×2×2 mesh, with the ions' part from the harmonic modes at Γ. One soft mode can dominate that part in a cell, so these are medians over every cell.", "known_error": "These weren't themselves checked against measurements. In 356 oxide cells both constants were a median 2% above those of a method in VASP, whose static constant erred by about 25% against measured oxides. That one was 1.6 to 1.8 times too high for five of nine films with much La or Zr, and only 0.4 to 0.6 of the four highest measured constants, those of Nb₂O₅, SrTa₂O₆, LaLuO₃ and a bismuth borate.", "electronic_dielectric_constant": 3.49, "static_dielectric_constant": 13.0, "mean_born_charges_e": {"Al": 2.87, "Hf": 4.66, "O": -2.14, "Sr": 2.61}}, "run_times": ["r²SCAN+rVV10 relaxation, perturbation theory with a field and Allen–Feldman sums in our DFT code, 6 runs (99 to 104 atoms): 522 to 717 s each on 16 vCPUs (AMD EPYC)."]}